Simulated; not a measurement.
{"formula": "Ac2PH2Cl", "space_group": "P-3m1", "property": "electric field gradients and quadrupole couplings", "method": {"name": "r²SCAN", "program": "dft", "known_error": "In our tests on 74 crystals, 83 quadrupole couplings of various elements lay typically 10% from the measured ones, and within 25% four times in five, though small ones can be far off."}, "notes": ["The gradients are for atoms at rest. Vzz is the tensor's principal value of largest size. A coupling is the size of eQVzz/h, for the isotope's tabulated quadrupole moment Q (Stone, IAEA, INDC(NDS)-0833, 2021).", "We haven't compared a gradient at Ac with measurement, so the known error doesn't cover it.", "Our tests had no ²H.", "The values leave out spin–orbit coupling.", "The remaining notes are on the crystal's structure and ground state.", "The gap in r²SCAN is typically 20 to 30% too narrow, by our tests."], "structure": {"cell": {"a": 4.288, "c": 8.049}, "sites": [["Ac", "2d", "1/3", "2/3", 0.2313], ["P", "1a", 0, 0, 0], ["H", "2d", "1/3", "2/3", 0.7256], ["Cl", "1b", 0, 0, 0.5]], "relaxed_in": "r²SCAN", "starting_structure": "a calculated one from the Alexandria database"}, "values": {"sites": {"Ac": {"Vzz_1e21_V_per_m2": 27.8, "asymmetry": 0.0}, "P": {"Vzz_1e21_V_per_m2": -0.29, "asymmetry": 0.0}, "H": {"Vzz_1e21_V_per_m2": -0.29, "asymmetry": 0.0, "isotope": "2H", "quadrupole_coupling_size_MHz": 0.02, "highest_NQR_line_MHz": 0.015}, "Cl": {"Vzz_1e21_V_per_m2": 1.37, "asymmetry": 0.0, "Vzz_axis": "along c", "isotope": "35Cl", "quadrupole_coupling_size_MHz": 2.71, "highest_NQR_line_MHz": 1.36}}}, "ground_state": {"method": "r²SCAN", "program": "dft", "energy_above_hull_meV_per_atom": 0, "magnetic_order": "none"}, "notes_on_the_results": {"notes": ["By Löwdin's projections, Cl's p orbital along the axis of Vzz holds 1.75 electrons, and the two across it 1.79 each on average. These counts move charge from anions to cations, so they compare only between sites with like neighbours, and to about 0.03 electron. In our tests an imbalance of under 0.2 electron followed the gradient poorly."]}, "run_times": {"this_property": ["r²SCAN single point with electric field gradients (6 atoms, 375 k-points): 15 s on 4 vCPUs (Intel Xeon).", "r²SCAN single point (6 atoms, 375 k-points): 14 s on 4 vCPUs (Intel Xeon).", "Together these used 1.9 vCPU-minutes."]}}